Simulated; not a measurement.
{"formula": "TiNbGe2Sb2", "space_group": "P4mm", "property": "Bader charges", "method": {"name": "r²SCAN, with Bader's analysis of the density", "program": "our DFT code", "known_error": "In our tests on over 100 crystals, our DFT code's and VASP's mean charges of an element differed by 0.01 e in the median, and by about 0.3 e at most, in perchlorates, where our DFT code's match a calculation with all the electrons."}, "notes": ["Sites are numbered by element in the order of the structure's list, and are given only where an element's atoms differ by 0.05 e or more.", "A Bader charge is not an oxidation state: in a salt it's usually smaller, and in an alloy it also counts how the atoms share the space.", "Our own script averages the atoms' charges, and gives any maximum of the density on a bond between two like atoms of a non-metal or metalloid to those atoms.", "Electrons between the atoms, as in an electride, count as an atom's unless the density has a maximum there.", "The values leave out spin–orbit coupling."], "values": {"mean_charges_e": {"Ti": 1.29, "Nb": 0.99, "Ge": -0.51, "Sb": -0.63}, "charges_of_unlike_sites_e": {"Sb1": -0.57, "Sb2": -0.69}, "mean_basin_volumes_Å3": {"Ti": 10.9, "Nb": 15.3, "Ge": 18.5, "Sb": 25.3}}, "structure": {"cell": {"a": 3.712, "c": 8.252}, "sites": [["Ti", "1a", 0, 0, 0], ["Nb", "1b", 0.5, 0.5, 0.4923], ["Ge", "2c", 0.5, 0, 0.2441], ["Sb", "1a", 0, 0, 0.6364], ["Sb", "1b", 0.5, 0.5, 0.8649]], "relaxed_in": "r²SCAN", "starting_structure": "a calculated one from the Open Quantum Materials Database"}, "ground_state": {"method": "r²SCAN", "program": "our DFT code", "energy_above_hull_meV_per_atom": 0, "magnetic_order": "none"}, "run_times": {"this_property": ["Our DFT code, r²SCAN single point with Bader charges (6 atoms, 768 k-points): 24 s on 4 vCPUs (AMD EPYC)."]}}